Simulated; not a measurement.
{"formula": "AgHg2GaTe4", "space_group": "I-42m", "property": "a calculation that gave no result", "of": {"calculation": "an absorption spectrum with spin–orbit coupling", "settings": {"gap": "HSE06", "wavelength": 589, "thickness": 500}}, "method": {"name": "an absorption spectrum with spin–orbit coupling, for the crystal as relaxed in r²SCAN+rVV10", "program": "dft"}, "notes": ["The remaining notes are on the crystal's structure and ground state.", "The ground state's two gaps alone don't show whether spin–orbit coupling has inverted the bands.", "r²SCAN+rVV10 puts Cu's and Ag's filled d levels too high, so such a compound's gap is typically 0.6 to 1.1 eV too narrow, and can close.", "With spin–orbit coupling a gap in r²SCAN+rVV10 is usually too narrow, unless the bands are inverted, so it needn't be nearer the real one than the gap without."], "structure": {"cell": {"a": 6.421, "c": 12.569}, "sites": [["Ag", "2a", 0, 0, 0], ["Hg", "4d", 0, 0.5, 0.25], ["Ga", "2b", 0, 0, 0.5], ["Te", "8i", 0.2406, 0.2406, 0.383]], "relaxed_in": "r²SCAN+rVV10", "starting_structure": "a calculated one, made by putting other elements into a structure from the Materials Project or the Crystallography Open Database and relaxing it with the learned potential PET-OMat"}, "ground_state": {"method": "r²SCAN+rVV10", "program": "dft", "energy_above_hull_meV_per_atom": 3, "magnetic_order": "none"}, "notes_on_the_results": {"notes": ["With spin–orbit coupling r²SCAN's bands have no gap, against 0.19 eV without it, and a metal's spectrum with the coupling hasn't been set up here."]}, "run_times": {"this_calculation": ["r²SCAN single point, 2 runs (8 atoms): 8 s (32 k-points) and 19 s (147 k-points) on 4 vCPUs (Intel Xeon).", "r²SCAN single point with band energies (8 atoms, 5×5×5 k-mesh, bands at 61 k-points): 8 s on 16 vCPUs (AMD EPYC).", "r²SCAN single point with band energies, 2 runs (8 atoms, 5×5×5 k-mesh, bands at 3 k-points): 10 to 21 s each on 4 vCPUs.", "r²SCAN+SOC single point with band energies (8 atoms, 75 k-points, with a search for the band edges over many further k-points): 17 s on 16 vCPUs (AMD EPYC).", "Together these used 11 vCPU-minutes."]}}